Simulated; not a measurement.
{"formula": "Sr2MgSn", "space_group": "Fm-3m", "property": "plasma frequency and Fermi velocity", "method": {"name": "r²SCAN", "program": "The DFT code and BoltzTraP2 26.3.1", "known_error": "In our tests on 28 metals, its plasma frequencies missed the measured ones by 13% in the median and were mostly too high, most of all in the magnets Fe and FeSn, at 1.7 and 2.6 times the measured."}, "notes": ["BoltzTraP2 interpolated the bands from 897 irreducible k-points. The sums over the Fermi surface are at 300 K, without spin–orbit coupling. The plasma frequency is Drude's, unscreened. All electrons are taken to have one mean free path λ, which isn't calculated. Correlations that make electrons heavier are left out."], "structure": {"cell": {"a": 8.135}, "sites": [["Sr", "8c", 0.25, 0.25, 0.25], ["Mg", "4a", 0, 0, 0], ["Sn", "4b", 0.5, 0.5, 0.5]], "relaxed_in": "r²SCAN", "starting_structure": "a calculated one from the Alexandria database"}, "values": {"plasma_frequency_eV": 2.19, "rms_fermi_velocity_1e5_m_per_s": 4.55, "resistivity_times_mean_free_path_1e-16_ohm_m2": 55.1}, "ground_state": {"method": "r²SCAN", "program": "dft", "energy_above_hull_meV_per_atom": 119, "magnetic_order": "none"}, "notes_on_the_results": {"notes": ["On their own k-mesh, these sums have 0.30 states per eV and atom at the Fermi level."]}, "run_times": {"this_property": ["r²SCAN single point with band energies, 8 runs (4 atoms, 7×7×7 k-mesh): from 6 s (bands at 29 k-points) to 15 s (bands at 320 k-points) on 4 vCPUs, summing to 89 s.", "r²SCAN single point with band energies (4 atoms, 7×7×7 k-mesh, bands at 897 k-points): 9 s on 16 vCPUs (AMD EPYC).", "BoltzTraP2, band interpolation and Boltzmann transport, 5 runs (4 atoms, 4 bands): from 7 s (364 irreducible k-points) to 15 s (897 irreducible k-points) on 4 vCPUs (AMD EPYC), summing to 47 s.", "Together these used 11 vCPU-minutes."]}}